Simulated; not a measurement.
{"material": "monolayer MoTe₂ on IrO₂(110)", "family": "contacts to monolayer semiconductors", "design": {"channel": "MoTe2", "contact": "IrO2", "face": null}, "system": "monolayer MoTe₂ on IrO₂(110)", "channel": "MoTe₂", "contact": "IrO₂", "contact_structure": "rutile", "contact_face": "(110)", "method": "One unstrained sheet on a slab of the contact, relaxed in r²SCAN+rVV10 by our DFT code, with 0.1 eV of Gaussian smearing, from a structure that the learned potential PET-MAD had chosen and relaxed. The free sheet's HSE06 band edges, with spin–orbit shifts from r²SCAN in VASP, are placed by the electrostatic potential at the sheet's innermost atoms. The values are the cells' weighted mean.", "check_against_measurements": {"summary": "Against published spectra of 18 monolayers on clean conductors (such as those of Bruix et al.), hole barriers were 0.20 eV off (root mean square, and 0.64 at worst), and the change from one channel to another 0.13 eV off, while three monolayer transistors' electron barriers (Xing et al. and Liu et al.) were 0.16 to 0.63 eV under the calculated ones. The change from one contact to another is much less sure: in those spectra it was 0.23 eV off, no better than predicting no change (0.20), and in devices, mostly of thicker flakes that were calculated as one sheet, it was 0.34 eV off against 0.42, a gain that rests on one laboratory's series, with only 5 of 14 large calculated changes measured at half their size or more. One more measured contact gave no result, as its relaxation didn't settle. A later comparison, with one spectrum each of MoSSe, WSSe, PtTe₂, phosphorene, arsenene and PbI₂ (such as that of Sakano et al.), was worse: their hole barriers were 0.38 eV off (0.73 for phosphorene), and a change of channel 0.41 eV, against 0.73 for predicting none. Beyond those, only the dichalcogenides of Mo and W, PtSe₂, InSe and GaSe were compared. The other properties, the metallic compounds and most of the other contacts weren't.", "properties": {"electron barrier": {"bar": "missed, with an error of 0.23 eV in a change of contact in spectra, against 0.20 for predicting no change, though it met the bar in devices and, over all the spectra, for a change of channel", "least_change_taken_as_resolved": "0.45 eV"}, "hole barrier": {"bar": "missed, with an error of 0.23 eV in a change of contact in spectra, against 0.20 for predicting no change, though it met the bar in devices and, over all the spectra, for a change of channel", "least_change_taken_as_resolved": "0.45 eV"}}, "failed": {"a barrier's change between two contacts, against spectra": "an error in a change of 0.23 eV, against a bar of 0.40 and 0.20 for predicting no change, though it beat that against devices"}}, "limits": "This is an ideal, clean and static contact to an undoped sheet, unlike a metal that is evaporated straight onto one. The free sheet's edges are moved rigidly, which leaves out the contact's screening of the gap and the mixing of their states. Barriers read from transistors can be far lower. Only pure Fe, Co and Ni have spin, and no charge density wave is looked for. The sheet can shift one thin slab's work function by up to about 0.3 eV.", "definitions": "The electron barrier is the sheet's conduction edge less the Fermi level, and the hole barrier the Fermi level less its valence edge. The spacing is between the two facing planes of atoms. The work of separation parts the two without letting either relax.", "free_sheet": {"structure": "2H", "lattice_A": [3.539, 3.539], "ionisation_energy_eV": 5.079, "electron_affinity_eV": 3.703}, "values": {"electron_barrier_eV": 1.35, "hole_barrier_eV": 0.026, "work_function_of_slab_underside_eV": 5.981, "vacuum_level_change_on_adding_sheet_eV": -0.93, "rigid_work_of_separation_J_per_m2": 0.557, "spacing_between_outer_planes_A": 2.395}, "cells": [{"contact_thickness": "9 planes", "contact_strains": [-0.0208, -0.0301], "area_A2": 75.92, "weight": 0.5, "values": {"electron_barrier_eV": 1.352, "hole_barrier_eV": 0.024, "work_function_of_slab_underside_eV": 5.995, "vacuum_level_change_on_adding_sheet_eV": -0.942, "rigid_work_of_separation_J_per_m2": 0.553, "spacing_between_outer_planes_A": 2.397}, "largest_force_eV_per_A": 0.022, "structure_from_learned_potential": {"cell_A": [[-0.0, 6.129, 0.0], [-12.386, -3.065, 0.0], [0.0, 0.0, 28.879]], "symbols": ["Mo", "Te", "Te", "Mo", "Te", "Te", "Mo", "Te", "Te", "Mo", "Te", "Te", "Mo", "Te", "Te", "Mo", "Te", "Te", "Mo", "Te", "Te", "O", "O", "O", "O", "O", "O", "O", "O", "O", "O", "O", "O", "Ir", "Ir", "Ir", "Ir", "Ir", "Ir", "Ir", "Ir", "O", "O", "O", "O", "O", "O", "O", "O", "O", "O", "O", "O", "O", "O", "O", "O", "Ir", "Ir", "Ir", "Ir", "Ir", "Ir", "Ir", "Ir", "O", "O", "O", "O", "O", "O", "O", "O", "O", "O", "O", "O", "O", "O", "O", "O", "Ir", "Ir", "Ir", "Ir", "Ir", "Ir", "Ir", "Ir", "O", "O", "O", "O"], "positions_A": [[-10.614, 5.571, 20.081], [-10.623, 7.606, 21.876], [-10.634, 7.611, 18.274], [-7.095, 5.561, 20.074], [-7.09, 7.607, 21.862], [-7.1, 7.614, 18.298], [-8.868, 8.639, 20.081], [-8.854, 10.672, 21.876], [-8.854, 10.674, 18.249], [-3.541, 5.575, 20.083], [-3.552, 7.608, 21.879], [-3.552, 7.608, 18.251], [-5.314, 8.626, 20.075], [-5.318, 10.672, 21.863], [-5.305, 10.678, 18.3], [-0.012, 5.556, 20.089], [-0.01, 7.61, 21.868], [-0.011, 7.612, 18.325], [-1.795, 8.634, 20.083], [-1.782, 10.67, 21.878], [-1.773, 10.675, 18.276], [-0.012, -0.002, 15.85], [-6.198, -0.001, 15.852], [-0.014, 3.066, 15.855], [-6.212, 3.064, 15.852], [-1.912, 4.598, 14.68], [-8.102, -1.531, 14.645], [-1.91, 1.533, 14.663], [-8.104, 1.531, 14.697], [-10.487, 1.532, 14.694], [-4.295, 4.596, 14.711], [-10.489, -1.532, 14.676], [-4.296, 1.534, 14.659], [-3.105, 0.002, 14.595], [-9.296, 0.001, 14.593], [-3.103, 3.066, 14.593], [-9.294, 3.067, 14.594], [-0.006, 4.596, 14.638], [-6.2, -1.532, 14.634], [-0.006, 1.532, 14.632], [-6.198, 1.532, 14.634], [0.0, 0.0, 13.356], [-6.193, 0.0, 13.356], [0.0, 3.065, 13.356], [-6.193, 3.065, 13.356], [-9.289, 3.065, 12.65], [-3.096, 0.0, 12.65], [-9.289, 0.0, 12.65], [-3.096, 3.065, 12.65], [-11.202, 1.532, 11.399], [-5.009, 4.597, 11.399], [-11.202, -1.532, 11.399], [-5.009, 1.532, 11.399], [-7.377, 1.532, 11.399], [-1.184, 4.597, 11.399], [-7.377, -1.532, 11.399], [-1.184, 1.532, 11.399], [0.0, 0.0, 11.401], [-6.193, 0.0, 11.401], [0.0, 3.065, 11.401], [-6.193, 3.065, 11.401], [-9.289, 1.532, 11.401], [-3.096, 4.597, 11.401], [-9.289, -1.532, 11.401], [-3.096, 1.532, 11.401], [-9.289, 3.065, 10.141], [-3.096, 0.0, 10.141], [-9.289, 0.0, 10.141], [-3.096, 3.065, 10.141], [-6.193, 3.065, 9.46], [-12.386, 3.065, 9.46], [-6.193, 0.0, 9.46], [-12.386, 0.0, 9.46], [-8.105, 1.532, 8.095], [-1.912, 4.597, 8.095], [-8.105, -1.532, 8.095], [-1.912, 1.532, 8.095], [-4.281, 1.532, 8.095], [-10.474, 1.532, 8.095], [-4.281, 4.597, 8.095], [-10.474, -1.532, 8.095], [-9.289, 3.065, 8.187], [-3.096, 0.0, 8.187], [-9.289, 0.0, 8.187], [-3.096, 3.065, 8.187], [-6.193, 1.532, 8.187], [-12.386, 1.532, 8.187], [-6.193, 4.597, 8.187], [-12.386, -1.532, 8.187], [-6.193, 3.065, 7.0], [-12.386, 3.065, 7.0], [-6.193, 0.0, 7.0], [-12.386, 0.0, 7.0]]}, "structure_after_dft": {"cell_A": [[-0.0, 6.129, 0.0], [-12.386, -3.065, 0.0], [0.0, 0.0, 28.879]], "symbols": ["Mo", "Te", "Te", "Mo", "Te", "Te", "Mo", "Te", "Te", "Mo", "Te", "Te", "Mo", "Te", "Te", "Mo", "Te", "Te", "Mo", "Te", "Te", "O", "O", "O", "O", "O", "O", "O", "O", "O", "O", "O", "O", "Ir", "Ir", "Ir", "Ir", "Ir", "Ir", "Ir", "Ir", "O", "O", "O", "O", "O", "O", "O", "O", "O", "O", "O", "O", "O", "O", "O", "O", "Ir", "Ir", "Ir", "Ir", "Ir", "Ir", "Ir", "Ir", "O", "O", "O", "O", "O", "O", "O", "O", "O", "O", "O", "O", "O", "O", "O", "O", "Ir", "Ir", "Ir", "Ir", "Ir", "Ir", "Ir", "Ir", "O", "O", "O", "O"], "positions_A": [[-10.602, 5.556, 20.044], [-10.622, 7.587, 21.85], [-10.621, 7.588, 18.233], [-7.095, 5.529, 20.027], [-7.091, 7.582, 21.82], [-7.115, 7.586, 18.268], [-8.875, 8.626, 20.045], [-8.85, 10.655, 21.845], [-8.866, 10.651, 18.201], [-3.528, 5.561, 20.046], [-3.554, 7.591, 21.846], [-3.538, 7.586, 18.203], [-5.31, 8.593, 20.028], [-5.314, 10.647, 21.819], [-5.289, 10.651, 18.27], [-0.01, 5.516, 20.048], [-0.009, 7.589, 21.823], [-0.01, 7.584, 18.312], [-1.802, 8.621, 20.045], [-1.782, 10.652, 21.851], [-1.784, 10.652, 18.232], [-0.001, -0.012, 15.845], [-6.189, 0.001, 15.848], [-0.001, 3.077, 15.853], [-6.2, 3.065, 15.848], [-1.9, 4.602, 14.665], [-8.094, -1.528, 14.653], [-1.901, 1.536, 14.673], [-8.094, 1.536, 14.688], [-10.487, 1.538, 14.667], [-4.293, 4.602, 14.691], [-10.486, -1.527, 14.674], [-4.294, 1.538, 14.654], [-3.097, 0.007, 14.614], [-9.29, 0.005, 14.614], [-3.097, 3.07, 14.614], [-9.29, 3.071, 14.614], [-0.001, 4.598, 14.633], [-6.195, -1.531, 14.636], [-0.001, 1.533, 14.64], [-6.192, 1.534, 14.636], [0.0, 0.0, 13.369], [-6.193, 0.0, 13.369], [0.0, 3.065, 13.369], [-6.193, 3.065, 13.369], [-9.289, 3.065, 12.677], [-3.096, 0.0, 12.677], [-9.289, 0.0, 12.677], [-3.096, 3.065, 12.677], [-11.202, 1.532, 11.407], [-5.009, 4.597, 11.407], [-11.202, -1.532, 11.407], [-5.009, 1.532, 11.407], [-7.377, 1.532, 11.407], [-1.184, 4.597, 11.407], [-7.377, -1.532, 11.407], [-1.184, 1.532, 11.407], [0.0, 0.0, 11.408], [-6.193, 0.0, 11.408], [0.0, 3.065, 11.408], [-6.193, 3.065, 11.408], [-9.289, 1.532, 11.408], [-3.096, 4.597, 11.408], [-9.289, -1.532, 11.408], [-3.096, 1.532, 11.408], [-9.289, 3.065, 10.133], [-3.096, 0.0, 10.133], [-9.289, 0.0, 10.133], [-3.096, 3.065, 10.133], [-6.193, 3.065, 9.458], [-12.386, 3.065, 9.458], [-6.193, 0.0, 9.458], [-12.386, 0.0, 9.458], [-8.105, 1.532, 8.126], [-1.912, 4.597, 8.126], [-8.105, -1.532, 8.126], [-1.912, 1.532, 8.126], [-4.281, 1.532, 8.126], [-10.474, 1.532, 8.126], [-4.281, 4.597, 8.126], [-10.474, -1.532, 8.126], [-9.289, 3.065, 8.198], [-3.096, 0.0, 8.198], [-9.289, 0.0, 8.198], [-3.096, 3.065, 8.198], [-6.193, 1.532, 8.198], [-12.386, 1.532, 8.198], [-6.193, 4.597, 8.198], [-12.386, -1.532, 8.198], [-6.193, 3.065, 6.997], [-12.386, 3.065, 6.997], [-6.193, 0.0, 6.997], [-12.386, 0.0, 6.997]]}}, {"contact_thickness": "12 planes", "contact_strains": [-0.0208, -0.0301], "area_A2": 75.92, "weight": 0.5, "values": {"electron_barrier_eV": 1.348, "hole_barrier_eV": 0.028, "work_function_of_slab_underside_eV": 5.966, "vacuum_level_change_on_adding_sheet_eV": -0.918, "rigid_work_of_separation_J_per_m2": 0.561, "spacing_between_outer_planes_A": 2.392}, "largest_force_eV_per_A": 0.03, "structure_from_learned_potential": {"cell_A": [[-0.0, 6.129, 0.0], [-12.386, -3.065, 0.0], [0.0, 0.0, 32.093]], "symbols": ["Mo", "Te", "Te", "Mo", "Te", "Te", "Mo", "Te", "Te", "Mo", "Te", "Te", "Mo", "Te", "Te", "Mo", "Te", "Te", "Mo", "Te", "Te", "O", "O", "O", "O", "O", "O", "O", "O", "O", "O", "O", "O", "Ir", "Ir", "Ir", "Ir", "Ir", "Ir", "Ir", "Ir", "O", "O", "O", "O", "O", "O", "O", "O", "O", "O", "O", "O", "O", "O", "O", "O", "Ir", "Ir", "Ir", "Ir", "Ir", "Ir", "Ir", "Ir", "O", "O", "O", "O", "O", "O", "O", "O", "O", "O", "O", "O", "O", "O", "O", "O", "Ir", "Ir", "Ir", "Ir", "Ir", "Ir", "Ir", "Ir", "O", "O", "O", "O", "O", "O", "O", "O", "Ir", "Ir", "Ir", "Ir", "Ir", "Ir", "Ir", "Ir", "O", "O", "O", "O", "O", "O", "O", "O", "O", "O", "O", "O"], "positions_A": [[-10.618, 5.569, 23.294], [-10.627, 7.604, 25.09], [-10.638, 7.609, 21.487], [-7.099, 5.559, 23.288], [-7.094, 7.605, 25.076], [-7.104, 7.612, 21.512], [-8.871, 8.637, 23.294], [-8.858, 10.67, 25.09], [-8.858, 10.672, 21.463], [-3.545, 5.572, 23.297], [-3.556, 7.606, 25.093], [-3.556, 7.606, 21.466], [-5.319, 8.624, 23.29], [-5.322, 10.67, 25.077], [-5.309, 10.676, 21.514], [-0.016, 5.554, 23.303], [-0.013, 7.608, 25.081], [-0.015, 7.61, 21.539], [-1.799, 8.632, 23.297], [-1.786, 10.668, 25.092], [-1.778, 10.673, 21.489], [-0.013, -0.002, 19.063], [-6.199, -0.001, 19.066], [-0.015, 3.066, 19.069], [-6.213, 3.064, 19.066], [-1.912, 4.598, 17.887], [-8.103, -1.53, 17.854], [-1.911, 1.533, 17.871], [-8.104, 1.532, 17.905], [-10.487, 1.533, 17.903], [-4.295, 4.596, 17.919], [-10.489, -1.532, 17.885], [-4.296, 1.534, 17.869], [-3.105, 0.002, 17.8], [-9.296, 0.002, 17.799], [-3.103, 3.066, 17.799], [-9.294, 3.067, 17.8], [-0.007, 4.597, 17.851], [-6.201, -1.532, 17.848], [-0.006, 1.533, 17.846], [-6.198, 1.532, 17.847], [0.0, 0.0, 16.573], [-6.193, 0.0, 16.573], [0.0, 3.065, 16.573], [-6.193, 3.065, 16.573], [-9.289, 3.065, 15.85], [-3.096, 0.0, 15.85], [-9.289, 0.0, 15.85], [-3.096, 3.065, 15.85], [-11.202, 1.532, 14.618], [-5.009, 4.597, 14.618], [-11.202, -1.532, 14.618], [-5.009, 1.532, 14.618], [-7.377, 1.532, 14.618], [-1.184, 4.597, 14.618], [-7.377, -1.532, 14.618], [-1.184, 1.532, 14.618], [0.0, 0.0, 14.618], [-6.193, 0.0, 14.618], [0.0, 3.065, 14.618], [-6.193, 3.065, 14.618], [-9.289, 1.532, 14.618], [-3.096, 4.597, 14.618], [-9.289, -1.532, 14.618], [-3.096, 1.532, 14.618], [-9.289, 3.065, 13.35], [-3.096, 0.0, 13.35], [-9.289, 0.0, 13.35], [-3.096, 3.065, 13.35], [-6.193, 3.065, 12.661], [-12.386, 3.065, 12.661], [-6.193, 0.0, 12.661], [-12.386, 0.0, 12.661], [-8.105, 1.532, 11.39], [-1.912, 4.597, 11.39], [-8.105, -1.532, 11.39], [-1.912, 1.532, 11.39], [-4.281, 1.532, 11.39], [-10.474, 1.532, 11.39], [-4.281, 4.597, 11.39], [-10.474, -1.532, 11.39], [-9.289, 3.065, 11.394], [-3.096, 0.0, 11.394], [-9.289, 0.0, 11.394], [-3.096, 3.065, 11.394], [-6.193, 1.532, 11.394], [-12.386, 1.532, 11.394], [-6.193, 4.597, 11.394], [-12.386, -1.532, 11.394], [-6.193, 3.065, 10.15], [-12.386, 3.065, 10.15], [-6.193, 0.0, 10.15], [-12.386, 0.0, 10.15], [-3.096, 3.065, 9.456], [-9.289, 3.065, 9.456], [-3.096, 0.0, 9.456], [-9.289, 0.0, 9.456], [-6.193, 3.065, 8.188], [-12.386, 3.065, 8.188], [-6.193, 0.0, 8.188], [-12.386, 0.0, 8.188], [-3.096, 1.532, 8.188], [-9.289, 1.532, 8.188], [-3.096, 4.597, 8.188], [-9.289, -1.532, 8.188], [-5.009, 1.532, 8.097], [-11.202, 1.532, 8.097], [-5.009, 4.597, 8.097], [-11.202, -1.532, 8.097], [-1.184, 1.532, 8.097], [-7.377, 1.532, 8.097], [-1.184, 4.597, 8.097], [-7.377, -1.532, 8.097], [-3.096, 3.065, 7.0], [-9.289, 3.065, 7.0], [-3.096, 0.0, 7.0], [-9.289, 0.0, 7.0]]}, "structure_after_dft": {"cell_A": [[-0.0, 6.129, 0.0], [-12.386, -3.065, 0.0], [0.0, 0.0, 32.093]], "symbols": ["Mo", "Te", "Te", "Mo", "Te", "Te", "Mo", "Te", "Te", "Mo", "Te", "Te", "Mo", "Te", "Te", "Mo", "Te", "Te", "Mo", "Te", "Te", "O", "O", "O", "O", "O", "O", "O", "O", "O", "O", "O", "O", "Ir", "Ir", "Ir", "Ir", "Ir", "Ir", "Ir", "Ir", "O", "O", "O", "O", "O", "O", "O", "O", "O", "O", "O", "O", "O", "O", "O", "O", "Ir", "Ir", "Ir", "Ir", "Ir", "Ir", "Ir", "Ir", "O", "O", "O", "O", "O", "O", "O", "O", "O", "O", "O", "O", "O", "O", "O", "O", "Ir", "Ir", "Ir", "Ir", "Ir", "Ir", "Ir", "Ir", "O", "O", "O", "O", "O", "O", "O", "O", "Ir", "Ir", "Ir", "Ir", "Ir", "Ir", "Ir", "Ir", "O", "O", "O", "O", "O", "O", "O", "O", "O", "O", "O", "O"], "positions_A": [[-10.605, 5.554, 23.251], [-10.625, 7.586, 25.057], [-10.623, 7.586, 21.44], [-7.098, 5.527, 23.235], [-7.094, 7.581, 25.027], [-7.118, 7.585, 21.476], [-8.878, 8.625, 23.253], [-8.853, 10.654, 25.053], [-8.869, 10.65, 21.407], [-3.531, 5.559, 23.254], [-3.557, 7.59, 25.054], [-3.54, 7.585, 21.411], [-5.312, 8.591, 23.236], [-5.317, 10.646, 25.027], [-5.291, 10.649, 21.478], [-0.013, 5.515, 23.255], [-0.012, 7.587, 25.031], [-0.013, 7.582, 21.52], [-1.805, 8.62, 23.253], [-1.785, 10.651, 25.059], [-1.788, 10.651, 21.44], [0.0, -0.014, 19.057], [-6.186, 0.001, 19.06], [0.0, 3.078, 19.065], [-6.199, 3.065, 19.06], [-1.899, 4.602, 17.868], [-8.092, -1.527, 17.857], [-1.899, 1.537, 17.876], [-8.093, 1.536, 17.892], [-10.487, 1.537, 17.868], [-4.293, 4.601, 17.891], [-10.486, -1.528, 17.875], [-4.294, 1.538, 17.856], [-3.097, 0.007, 17.819], [-9.29, 0.005, 17.82], [-3.096, 3.07, 17.82], [-9.289, 3.072, 17.819], [-0.0, 4.598, 17.843], [-6.195, -1.531, 17.846], [0.0, 1.533, 17.85], [-6.191, 1.534, 17.845], [0.0, 0.0, 16.582], [-6.193, 0.0, 16.582], [0.0, 3.065, 16.582], [-6.193, 3.065, 16.582], [-9.289, 3.065, 15.879], [-3.096, 0.0, 15.879], [-9.289, 0.0, 15.879], [-3.096, 3.065, 15.879], [-11.202, 1.532, 14.632], [-5.009, 4.597, 14.632], [-11.202, -1.532, 14.632], [-5.009, 1.532, 14.632], [-7.377, 1.532, 14.632], [-1.184, 4.597, 14.632], [-7.377, -1.532, 14.632], [-1.184, 1.532, 14.632], [0.0, 0.0, 14.629], [-6.193, 0.0, 14.629], [0.0, 3.065, 14.629], [-6.193, 3.065, 14.629], [-9.289, 1.532, 14.629], [-3.096, 4.597, 14.629], [-9.289, -1.532, 14.629], [-3.096, 1.532, 14.629], [-9.289, 3.065, 13.365], [-3.096, 0.0, 13.365], [-9.289, 0.0, 13.365], [-3.096, 3.065, 13.365], [-6.193, 3.065, 12.664], [-12.386, 3.065, 12.664], [-6.193, 0.0, 12.664], [-12.386, 0.0, 12.664], [-8.105, 1.532, 11.395], [-1.912, 4.597, 11.395], [-8.105, -1.532, 11.395], [-1.912, 1.532, 11.395], [-4.281, 1.532, 11.395], [-10.474, 1.532, 11.395], [-4.281, 4.597, 11.395], [-10.474, -1.532, 11.395], [-9.289, 3.065, 11.4], [-3.096, 0.0, 11.4], [-9.289, 0.0, 11.4], [-3.096, 3.065, 11.4], [-6.193, 1.532, 11.4], [-12.386, 1.532, 11.4], [-6.193, 4.597, 11.4], [-12.386, -1.532, 11.4], [-6.193, 3.065, 10.14], [-12.386, 3.065, 10.14], [-6.193, 0.0, 10.14], [-12.386, 0.0, 10.14], [-3.096, 3.065, 9.456], [-9.289, 3.065, 9.456], [-3.096, 0.0, 9.456], [-9.289, 0.0, 9.456], [-6.193, 3.065, 8.201], [-12.386, 3.065, 8.201], [-6.193, 0.0, 8.201], [-12.386, 0.0, 8.201], [-3.096, 1.532, 8.201], [-9.289, 1.532, 8.201], [-3.096, 4.597, 8.201], [-9.289, -1.532, 8.201], [-5.009, 1.532, 8.133], [-11.202, 1.532, 8.133], [-5.009, 4.597, 8.133], [-11.202, -1.532, 8.133], [-1.184, 1.532, 8.133], [-7.377, 1.532, 8.133], [-1.184, 4.597, 8.133], [-7.377, -1.532, 8.133], [-3.096, 3.065, 6.996], [-9.289, 3.065, 6.996], [-3.096, 0.0, 6.996], [-9.289, 0.0, 6.996]]}}], "notes_on_the_results": {"notes": ["in the slab's own method the sheet's valence edge lies at −0.02 eV from the Fermi level, so with 0.1 eV of smearing holes enter that band and hold the Fermi level there; the hole barrier uses HSE06's edge with its spin–orbit shift, which lies at +0.00 eV from that one"]}, "run_times": ["starting structure from the learned potential PET-MAD, 2 runs (93 to 117 atoms): 61 to 62 s each on 16 vCPUs (AMD EPYC).", "r²SCAN+rVV10 relaxation in our DFT code (93 atoms): 810 s on 16 vCPUs (AMD EPYC).", "r²SCAN+rVV10 single point in our DFT code, 2 runs (93 to 117 atoms): 103 to 264 s each on 60 vCPUs (AMD EPYC).", "r²SCAN+rVV10 single points on the whole and its two parts in our DFT code (93 atoms): 479 s on 16 vCPUs (AMD EPYC).", "r²SCAN+rVV10 relaxation in our DFT code (117 atoms): 359 s on 60 vCPUs (AMD EPYC).", "r²SCAN+rVV10 single points on the whole and its two parts in our DFT code (117 atoms): 108 s on 60 vCPUs (AMD EPYC)."]}